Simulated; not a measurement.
{"formula": "Ag3PO4", "space_group": "P-43n", "property": "relaxed structure and ground state", "method": {"name": "BEEF-vdW", "program": "VASP 6.6.1", "in_general": "The crystal is relaxed with density functional theory in VASP, a plane-wave PAW code, using BEEF-vdW, a nonlocal van der Waals functional that was trained on molecules, solids and surfaces, with spin. DFT starts from a learned potential's guess (PET-MAD or PET-OMat) where that lies near the starting structure, and from the starting structure too where the guess goes far. A few collinear magnetic orders are tried wherever a moment survives, and the relaxation keeps the starting symmetry unless such an order lowers it. All this is at 0 K, for perfectly ordered crystals, without zero-point energy, spin–orbit coupling or a Hubbard U. VASP gives the energies, forces and stresses, and our own optimiser moves the atoms and the cell, with the stress corrected for the finite cutoff."}, "values": {"volume_Å3_per_atom": 14.62, "density_g_per_cm3": 5.94, "formation_energy_eV_per_atom": -1.103, "band_gap_eV": 0.35, "least_direct_gap_eV": 0.47, "magnetic_order": "none"}, "structure": {"cell": {"a": 6.162}, "sites": [["Ag", "6c", 0.25, 0.5, 0], ["P", "2a", 0, 0, 0], ["O", "8e", 0.1465, 0.1465, 0.1465]], "relaxed_in": "BEEF-vdW", "starting_structure": "a measured one from the Crystallography Open Database", "before_relaxation": {"space_group": "P-43n", "cell": {"a": 6.026}, "sites": [["Ag", "6c", 0.25, 0.5, 0], ["P", "2a", 0, 0, 0], ["O", "8e", 0.1486, 0.1486, 0.1486]]}}, "measured": ["Measured at an unlisted temperature: a = 6.026 Å (Masse et al., Zeitschrift für Kristallographie 144, 76, 1976; COD 1007043). The relaxed volume is 6.9% larger. In the measured cell, the relaxed fractional coordinates put every atom within 0.03 Å of its measured place."], "notes_on_the_results": {"notes": ["Relaxed Ag₃PO₄: space group P-43n, 16 atoms in the primitive cell, 14.62 Å³ per atom, 5.94 g/cm³", "Neighbours: Ag has 4 O at 2.44 Å and 2 Ag at 3.08 Å [AgO₄, with angles of 94 and 150°]. P has 4 O at 1.56 Å. O has 1 P at 1.56 Å and 3 Ag at 2.44 Å.", "Formation energy: −1.103 eV per atom, from fcc Ag (space group Fm-3m), black P (space group Cmce; measured enthalpies start from red P or else from white P, which lies higher) and O₂ molecules.", "Magnetism: no moments. No lower state came from starting with parallel or opposed spins.", "Band gap (BEEF-vdW): 0.35 eV, indirect, from M to Γ. The least direct gap is 0.47 eV, at Γ."]}, "run_times": {"this_calculation": ["VASP, BEEF-vdW single point, 5 runs (16 atoms): from 31 s (3×3×3 k-mesh, spin-polarised, light settings) to 97 s (54 k-points, spin-polarised, light settings) on 32 vCPUs, summing to 4.8 min.", "The learned potential PET-OMat, finite-difference Hessian to precondition DFT's relaxation (16 atoms): 10 s on 4 vCPUs (AMD EPYC).", "VASP, BEEF-vdW relaxation (16 atoms, 54 k-points, 3 steps): 1.8 min on 32 vCPUs (AMD EPYC).", "VASP, BEEF-vdW single point with band energies (16 atoms, 5×5×5 k-mesh, bands at 42 k-points): 1.8 min on 32 vCPUs (AMD EPYC).", "Together these used 4.5 vCPU-hours."]}}